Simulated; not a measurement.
{"material": "ZrO2 with Ge on 9.38% of the cation sites, stress-free", "wanted": "its permittivity, stiffness and piezoelectric constants", "series": ["Fluorite oxides with 3 Ge on cation sites, in a cell of 32 formula units, stress-free: the host changes", "ZrO2 with 3 X on cation sites, in a cell of 32 formula units, stress-free: the element X changes", "ZrO2 with n Ge on cation sites, in a cell of 32 formula units, stress-free: the number n changes"], "method": "Plane-wave PAW DFT in our DFT code, at 0 K, in a neutral periodic cell of 32 formula units, Zr29Ge3O64, with a smooth cutoff centred at 570 eV (510 in HSE06). Structures were searched with the learned potential PET-MAD, and relaxed on the forces of r²SCAN+rVV10. The cations are in one fixed quasi-random arrangement. The search for the tetragonal phase leans against forms in which Hf and Zr lose their eighth bond, so such a form can lie lower. The cell's edges are relaxed and its angles held, but for the monoclinic one. Values in r²SCAN, PBEsol, LDA and HSE06 are each relaxed again in that functional, on its own lattice. Gaps are between the last filled and the first empty level on four k-points that include Γ, after a search for lower electronic states. Optical permittivities and Born charges are by perturbation theory, on k-points that our DFT code refines. The ions' harmonic response, the stiffness and the Berry phases are by finite differences on the k-point (¼, ¼, ¼), and in HSE06 on those four points.", "definitions": "Permittivities are relative and at fixed strain, stiffnesses are at fixed field, and piezoelectric constants are the proper ones. All are those of one domain, with no part from moving walls, hopping defects or a change of phase. Axes 1, 2 and 3 are x, y and z, which lie along or near each cell's a, b and c. In the polar phase a is the long axis, and c points along the polarisation as counted from the fluorite structure. The tetragonal phase has a cell like the fluorite's, and its fourfold axis is that of its largest shift, which is usually a. d33f is along c, with the plane across it clamped. A mean is a third of the trace. The effective polar frequency is that at which one vibration with all the Born charges' strength would give the ions' part of the permittivity. The shifts are means along axis 3, for a field or a strain along it, and linearity is tested only there. Coordinations are Hoppe's effective ones.", "known_errors": ["Mean errors of r²SCAN+rVV10 against measurements at room temperature, with marks that were set beforehand: monoclinic and polar fluorites' static permittivity, 17% on 4 values (mark 25%); bulk yttria-stabilised zirconia's static permittivity, 21% on 4 values (mark 20%) and 44% on 1 change with doping, which misses; doped tetragonal and cubic films' static permittivity, 41% on 6 values (mark 25%), which misses; yttria-stabilised zirconia's optical permittivity, 9% on 1 value (mark 10%).", "For HfO2 and its alloys alone, the sizes were off by these amounts: static permittivity −31 to +145% (8 values).", "For ZrO2 and its alloys alone, the sizes were off by these amounts: static permittivity −11 to +27% (6 values); optical permittivity +9% (1 value).", "Laboratories differ by up to about half on these permittivities. Stiffnesses, piezoelectric constants, strained films and uncompensated vacancies weren't checked against measurements.", "Against denser k-meshes, in one or two doped cells, the semilocal permittivities, stiffnesses and e33 moved by 0.2% at most, and the shears' e by under 2%, but the one k-point splits tetragonal HfO2's two equal principal values by up to 6%.", "In 16 polar cells VASP, along our DFT code's patterns of shifts, differed on average by 2.9% in the ions' part of ε33, 3.7% in e33 and 0.6% in C33.", "In 3 doped hafnias, the standard deviation between two or three quasi-random arrangements was 0 to 2% in the monoclinic phase's mean static permittivity, 1 to 5% in the polar one's, 18 to 39% in the tetragonal one's and 7 to 43% in e33.", "In 5 doped zirconias, the standard deviation between two or three quasi-random arrangements was 0 to 1% in the monoclinic phase's mean static permittivity, 1 to 10% in the polar one's, 2 to 7% in the tetragonal one's and 3 to 32% in e33."], "doubts": ["Some of these results are doubtful; see the notes after them."], "phases": {"polar orthorhombic (Pca2₁)": {"mean_static_permittivity": {"r²SCAN+rVV10": 31.7, "r²SCAN": 33.6, "PBEsol": 30.7, "LDA": 29.2, "HSE06": 31.8}, "static_permittivity_11_22_33": {"r²SCAN+rVV10": [20.2, 33.4, 41.6], "r²SCAN": [20.5, 35.9, 44.3], "PBEsol": [21.6, 33.7, 36.9], "LDA": [20.5, 30.5, 36.7], "HSE06": [20.1, 34.1, 41.1]}, "mean_optical_permittivity": {"r²SCAN+rVV10": 4.96, "r²SCAN": 4.93, "PBEsol": 5.42, "LDA": 5.41, "HSE06": 4.6}, "e33_C_per_m2": {"r²SCAN+rVV10": -2.27, "r²SCAN": -2.18, "PBEsol": -1.84, "LDA": -2.14, "HSE06": -2.17}, "e31_C_per_m2": {"r²SCAN+rVV10": -1.95, "r²SCAN": -2.28, "PBEsol": -2.08, "LDA": -1.32, "HSE06": -2.72}, "e32_C_per_m2": {"r²SCAN+rVV10": -2.46, "r²SCAN": -2.41, "PBEsol": -2.05, "LDA": -2.14, "HSE06": -2.2}, "e15_C_per_m2": {"r²SCAN+rVV10": -0.43, "r²SCAN": -0.49, "PBEsol": -0.42, "LDA": -0.26, "HSE06": -0.55}, "e24_C_per_m2": {"r²SCAN+rVV10": 1.49, "r²SCAN": 1.5, "PBEsol": 1.33, "LDA": 1.41, "HSE06": 1.21}, "d33_pm_per_V": {"r²SCAN+rVV10": -4.2, "r²SCAN": -5.0, "PBEsol": -2.4, "LDA": -3.9, "HSE06": -6.0}, "d31_pm_per_V": {"r²SCAN+rVV10": -3.8, "r²SCAN": -6.6, "PBEsol": -5.3, "LDA": -0.9, "HSE06": -11.8}, "d32_pm_per_V": {"r²SCAN+rVV10": -4.3, "r²SCAN": -3.6, "PBEsol": -3.1, "LDA": -3.9, "HSE06": -1.1}, "d15_pm_per_V": {"r²SCAN+rVV10": -11.7, "r²SCAN": -21.6, "PBEsol": -9.9, "LDA": -4.6, "HSE06": -33.0}, "d24_pm_per_V": {"r²SCAN+rVV10": 25.1, "r²SCAN": 27.6, "PBEsol": 20.7, "LDA": 21.4, "HSE06": 19.8}, "d33f_pm_per_V": {"r²SCAN+rVV10": -6.6, "r²SCAN": -7.66, "PBEsol": -4.92, "LDA": -5.51, "HSE06": -8.21}, "C11_C22_C33_GPa": {"r²SCAN+rVV10": [287, 372, 387], "r²SCAN": [255, 367, 382], "PBEsol": [283, 362, 374], "LDA": [330, 383, 392], "HSE06": [232, 377, 385]}, "C23_C13_C12_GPa": {"r²SCAN+rVV10": [136, 100, 121], "r²SCAN": [136, 84, 111], "PBEsol": [136, 101, 118], "LDA": [142, 123, 141], "HSE06": [139, 67, 104]}, "C44_C55_C66_GPa": {"r²SCAN+rVV10": [67, 37, 88], "r²SCAN": [65, 24, 80], "PBEsol": [67, 42, 88], "LDA": [69, 56, 100], "HSE06": [69, 18, 79]}, "Hill_bulk_and_shear_moduli_GPa": {"r²SCAN+rVV10": [191, 77], "r²SCAN": [178, 66], "PBEsol": [189, 78], "LDA": [212, 87], "HSE06": [168, 63]}, "gap_eV": {"r²SCAN+rVV10": 4.43, "r²SCAN": 4.47, "PBEsol": 3.79, "LDA": 3.8, "HSE06": 5.66}, "lattice_constants_A": {"r²SCAN+rVV10": [5.306, 5.025, 5.066], "r²SCAN": [5.331, 5.035, 5.079], "PBEsol": [5.289, 5.016, 5.056], "LDA": [5.234, 4.983, 5.019], "HSE06": [5.322, 5.017, 5.064]}, "what_explains_them_in_r²SCAN+rVV10": {"volume_per_cation_site_A3": 33.77, "density_g_per_cm3": 5.974, "by_element": {"Ge": {"coordination": 5.3, "bond_A": 1.897, "bader_charge_e": 2.53, "mean_born_charge_e": 4.44, "shift_against_O_pm_per_MV_per_cm": 0.76, "shift_against_O_pm_per_percent_of_strain": -0.06}, "Zr": {"coordination": 6.3, "bond_A": 2.129, "bader_charge_e": 2.69, "mean_born_charge_e": 5.36, "shift_against_O_pm_per_MV_per_cm": 1.95, "shift_against_O_pm_per_percent_of_strain": -1.64}, "O": {"coordination": 3.1, "bond_A": 2.098, "bader_charge_e": -1.34, "mean_born_charge_e": -2.64}}, "largest_shear_stress_that_the_held_shape_leaves_GPa": 1.6, "anions'_mean_polar_shift_A": 0.199, "effective_polar_frequency_per_cm": 262, "ions'_part_of_the_permittivity_33": {"linear": 36.6, "between fields of ±1 MV/cm": 40.7}, "with_the_ions_clamped": {"e33_C_per_m2": 0.52, "C33_GPa": 443}, "ions'_part_of_e33_C_per_m2": {"linear": -2.79, "between strains of ±0.5%": -2.8}}}, "tetragonal (P4₂/nmc)": {"mean_static_permittivity": {"r²SCAN+rVV10": 37.1, "r²SCAN": 44.1, "PBEsol": 34.8, "LDA": 30.7, "HSE06": 42.2}, "static_permittivity's_principal_values": {"r²SCAN+rVV10": [19.3, 42.4, 49.8], "r²SCAN": [18.6, 50.5, 63.4], "PBEsol": [24.0, 37.4, 43.0], "LDA": [27.3, 27.9, 37.0], "HSE06": [18.6, 46.5, 61.4]}, "mean_optical_permittivity": {"r²SCAN+rVV10": 5.01, "r²SCAN": 4.97, "PBEsol": 5.5, "LDA": 5.49, "HSE06": 4.63}, "gap_eV": {"r²SCAN+rVV10": 4.61, "r²SCAN": 4.63, "PBEsol": 4.01, "LDA": 4.02, "HSE06": 5.82}, "lattice_constants_A": {"r²SCAN+rVV10": [5.207, 5.055, 5.07], "r²SCAN": [5.248, 5.067, 5.075], "PBEsol": [5.147, 5.044, 5.077], "LDA": [5.064, 5.007, 5.065], "HSE06": [5.23, 5.052, 5.058]}, "share_of_Hf_and_Zr_with_eight_bonds_of_those_that_vacancies_allow": {"r²SCAN+rVV10": 0.93, "r²SCAN": 0.86, "PBEsol": 1.0, "LDA": 1.0, "HSE06": 0.86}, "no_value": {"r²SCAN+rVV10": "It's unstable against some strain, so nothing that rests on its stiffness is given."}, "what_explains_them_in_r²SCAN+rVV10": {"volume_per_cation_site_A3": 33.36, "density_g_per_cm3": 6.047, "by_element": {"Ge": {"coordination": 4.0, "bond_A": 1.793, "bader_charge_e": 2.49, "mean_born_charge_e": 3.95, "shift_against_O_pm_per_MV_per_cm": 1.01}, "Zr": {"coordination": 6.5, "bond_A": 2.145, "bader_charge_e": 2.7, "mean_born_charge_e": 5.41, "shift_against_O_pm_per_MV_per_cm": 1.57}, "O": {"coordination": 2.9, "bond_A": 2.086, "bader_charge_e": -1.34, "mean_born_charge_e": -2.64}}, "largest_shear_stress_that_the_held_shape_leaves_GPa": 0.9, "anions'_mean_tetragonal_shift_along_a_b_c_A": [0.3, 0.05, 0.11], "effective_polar_frequency_per_cm": 239, "ions'_part_of_the_permittivity_33": {"linear": 37.7, "between fields of ±1 MV/cm": 37.9}}}, "monoclinic (P2₁/c)": {"mean_static_permittivity": {"r²SCAN+rVV10": 19.9, "r²SCAN": 20.0, "PBEsol": 20.4, "LDA": 19.2, "HSE06": 19.1}, "static_permittivity's_principal_values": {"r²SCAN+rVV10": [16.9, 20.4, 22.4], "r²SCAN": [17.1, 20.5, 22.5], "PBEsol": [17.4, 20.8, 22.9], "LDA": [16.4, 19.7, 21.7], "HSE06": [16.4, 19.5, 21.4]}, "mean_optical_permittivity": {"r²SCAN+rVV10": 4.8, "r²SCAN": 4.78, "PBEsol": 5.23, "LDA": 5.22, "HSE06": 4.46}, "Hill_bulk_and_shear_moduli_GPa": {"r²SCAN+rVV10": [198, 84]}, "gap_eV": {"r²SCAN+rVV10": 4.2, "r²SCAN": 4.23, "PBEsol": 3.52, "LDA": 3.5, "HSE06": 5.4}, "lattice_constants_A": {"r²SCAN+rVV10": [5.37, 5.112, 5.122], "r²SCAN": [5.386, 5.125, 5.137], "PBEsol": [5.347, 5.105, 5.132], "LDA": [5.298, 5.066, 5.098], "HSE06": [5.368, 5.116, 5.123]}, "what_explains_them_in_r²SCAN+rVV10": {"angles_deg": [90.0, 90.0, 98.4], "volume_per_cation_site_A3": 34.78, "density_g_per_cm3": 5.801, "by_element": {"Ge": {"coordination": 5.1, "bond_A": 1.888, "bader_charge_e": 2.52, "mean_born_charge_e": 4.35, "shift_against_O_pm_per_MV_per_cm": 0.7}, "Zr": {"coordination": 6.4, "bond_A": 2.127, "bader_charge_e": 2.68, "mean_born_charge_e": 5.28, "shift_against_O_pm_per_MV_per_cm": 0.61}, "O": {"coordination": 3.1, "bond_A": 2.098, "bader_charge_e": -1.33, "mean_born_charge_e": -2.59}}, "largest_shear_stress_that_the_held_shape_leaves_GPa": 0.6, "effective_polar_frequency_per_cm": 342, "ions'_part_of_the_permittivity_33": {"linear": 15.5, "between fields of ±1 MV/cm": 15.6}}}}, "changes": {"from": "ZrO2, stress-free", "the polar phase's mean static permittivity": {"r²SCAN+rVV10": 6.7, "r²SCAN": 7.8, "PBEsol": 4.3, "LDA": 4.7, "HSE06": 7.0, "methods_agree_on_the_sign": "yes"}, "the polar phase's e33, in C/m²": {"r²SCAN+rVV10": -0.61, "r²SCAN": -0.7, "PBEsol": -0.28, "LDA": -0.36, "HSE06": -0.76, "methods_agree_on_the_sign": "yes"}, "the polar phase's d33 with its plane clamped, in pm/V": {"r²SCAN+rVV10": -2.17, "r²SCAN": -3.76, "PBEsol": -0.63, "LDA": -0.75, "HSE06": -4.65, "methods_agree_on_the_sign": "yes"}, "the tetragonal phase's mean static permittivity": {"r²SCAN+rVV10": -11.6, "r²SCAN": -12.7, "PBEsol": -16.7, "LDA": -9.5, "HSE06": -10.1, "methods_agree_on_the_sign": "yes"}, "the monoclinic phase's mean static permittivity": {"r²SCAN+rVV10": 0.1, "r²SCAN": -0.1, "PBEsol": -0.2, "LDA": -0.3, "HSE06": -0.1, "methods_agree_on_the_sign": "too close to tell"}}, "r²SCAN+rVV10_structure_of_the_polar_phase": {"cell_A": [[10.612, 0.0, 0.0], [0.0, 10.049, 0.0], [0.0, 0.0, 10.133]], "fractional_positions": {"Ge": "0.9722 0.0065 0.9946; 0.7844 0.4993 0.7429; 0.4693 0.5046 0.4896", "Zr": "0.9819 0.9895 0.5022; 0.0120 0.7654 0.7606; 0.0170 0.7624 0.2466; 0.9829 0.4897 0.9977; 0.9957 0.4961 0.4981; 0.0146 0.2501 0.7455; 0.0105 0.2502 0.2467; 0.7568 0.9881 0.7506; 0.7625 0.0001 0.2458; 0.7334 0.7432 0.9888; 0.7381 0.7496 0.4956; 0.7686 0.4945 0.2561; 0.7291 0.2613 0.0056; 0.7410 0.2669 0.5154; 0.4972 0.9949 0.9955; 0.4896 0.9915 0.5039; 0.5109 0.7394 0.7401; 0.5177 0.7561 0.2493; 0.4785 0.4878 0.0079; 0.5156 0.2622 0.7513; 0.5170 0.2639 0.2670; 0.2675 0.9934 0.7568; 0.2729 0.9912 0.2484; 0.2387 0.7563 0.0030; 0.2325 0.7620 0.5042; 0.2623 0.4953 0.7468; 0.2571 0.4888 0.2513; 0.2343 0.2494 0.9982; 0.2384 0.2492 0.4935", "O": "0.8533 0.8563 0.8710; 0.8866 0.8536 0.6220; 0.8585 0.8588 0.3681; 0.9154 0.8819 0.1160; 0.9233 0.5956 0.8242; 0.8182 0.5877 0.5838; 0.9282 0.6011 0.3359; 0.8248 0.5991 0.0862; 0.8419 0.3728 0.8706; 0.9047 0.3652 0.6244; 0.8616 0.3589 0.3766; 0.8865 0.3572 0.1226; 0.9280 0.0926 0.8399; 0.8279 0.1022 0.5943; 0.9270 0.0949 0.3333; 0.8264 0.0993 0.0764; 0.6052 0.8699 0.8670; 0.6386 0.8793 0.6195; 0.6115 0.8958 0.3696; 0.6543 0.8818 0.1178; 0.6803 0.6253 0.8186; 0.5647 0.6382 0.5644; 0.6811 0.6570 0.3232; 0.5700 0.6501 0.0748; 0.5886 0.3654 0.9035; 0.6719 0.3806 0.6695; 0.6003 0.4002 0.4108; 0.6361 0.3921 0.1449; 0.6709 0.1349 0.8494; 0.5806 0.1508 0.5879; 0.6823 0.1635 0.3386; 0.5772 0.1450 0.1020; 0.3576 0.8583 0.8762; 0.3880 0.8581 0.6264; 0.3645 0.8560 0.3761; 0.4051 0.8634 0.1237; 0.4226 0.5938 0.8356; 0.3251 0.5978 0.5736; 0.4319 0.5900 0.3308; 0.3185 0.5945 0.0871; 0.3491 0.3576 0.8699; 0.4156 0.3822 0.6204; 0.3591 0.3656 0.3800; 0.3849 0.3507 0.1293; 0.4292 0.0969 0.8311; 0.3274 0.0994 0.5864; 0.4273 0.1020 0.3409; 0.3241 0.0899 0.0738; 0.0958 0.8999 0.9018; 0.1357 0.8930 0.6379; 0.1115 0.8912 0.3841; 0.1630 0.8661 0.1469; 0.1754 0.6594 0.8293; 0.0736 0.6543 0.5884; 0.1756 0.6484 0.3386; 0.0701 0.6470 0.0797; 0.1019 0.3893 0.8685; 0.1519 0.3849 0.6191; 0.1084 0.3855 0.3696; 0.1350 0.3809 0.1204; 0.1781 0.1553 0.8237; 0.0736 0.1514 0.5737; 0.1799 0.1539 0.3210; 0.0689 0.1333 0.0736"}}, "notes_on_the_results": {"doubts": ["In r²SCAN+rVV10, r²SCAN and HSE06 the polar cell lies 26 to 31% of the way from the pure phase to the tetragonal phase, so its piezoelectric constants can be far from an undistorted one's.", "The polar phase's softest strain has a modulus of 35 GPa in r²SCAN+rVV10, 22 GPa in r²SCAN, 40 GPa in PBEsol, 54 GPa in LDA and 16 GPa in HSE06, so the constants d that involve it are uncertain.", "In r²SCAN+rVV10 the tetragonal cell would deform if it were wholly free, so its permittivity is only that of a held cell. The other methods weren't tested for that.", "In r²SCAN+rVV10 the monoclinic cell lies 25% of the way from the pure phase to the polar phase, so its permittivity can be far from an undistorted one's."]}, "run_times": ["one phase's search with PET-MAD, and its r²SCAN+rVV10 relaxations in our DFT code, 3 runs (96 atoms): 182 to 264 s each on 4 vCPUs (AMD EPYC).", "one phase's search with PET-MAD, and its r²SCAN+rVV10 relaxations in our DFT code, 3 runs (96 atoms): 213 to 279 s each on 8 vCPUs (AMD EPYC).", "r²SCAN+rVV10 relaxations and responses to fields and strains, for 3 phases, in our DFT code (96 atoms): 3,461 s on 8 vCPUs (AMD EPYC).", "the phases relaxed again in r²SCAN, in our DFT code, with steps from PET-MAD (96 atoms): 218 s on 4 vCPUs (AMD EPYC).", "r²SCAN relaxations and responses to fields and strains, for 3 phases, in our DFT code (96 atoms): 2,048 s on 8 vCPUs (AMD EPYC).", "the phases relaxed again in PBEsol, in our DFT code, with steps from PET-MAD (96 atoms): 209 s on 4 vCPUs (AMD EPYC).", "PBEsol relaxations and responses to fields and strains, for 3 phases, in our DFT code (96 atoms): 1,293 s on 8 vCPUs (AMD EPYC).", "the phases relaxed again in LDA, in our DFT code, with steps from PET-MAD (96 atoms): 162 s on 4 vCPUs (AMD EPYC).", "LDA relaxations and responses to fields and strains, for 3 phases, in our DFT code (96 atoms): 1,155 s on 8 vCPUs (AMD EPYC).", "HSE06 relaxations and responses to fields and strains, for 3 phases, in our DFT code (96 atoms): 381 s on one H200."]}